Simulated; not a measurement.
{"material": "amorphous Sb₂₈Ge₈Te₆₄", "family": "selector and phase-change alloys", "design": {"base": "Te", "second": "Sb", "second_percent": 28, "third": "Ge", "third_percent": 8, "fourth": null, "fourth_percent": 0}, "nominal_atomic_percent": {"Ge": 8.0, "Sb": 28.0, "Te": 64.0}, "method": "One cell of this glass, which learned potentials quenched from the melt and DFT then relaxed. One cell's values scatter about the glass's. The melts were cooled under a load, which was chosen to bring six trial glasses near their measured densities. So fast a quench leaves more disorder than a real glass has, and the composition may really crystallise or unmix. VASP then calculated the cells in r²SCAN+rVV10 at one k-point, without spin. A cell counts as relaxed if no force is over 0.15 eV/Å. A learned potential proposes how the ions follow a strain or a field, and directions in which it slides are pinned. That can leave one cell's modulus a fifth too high. The moduli are Voigt's averages, an upper bound. Neighbours are counted within 0.4 Å of the sum of their covalent radii but not across four-membered rings, and their means are over the atoms. The mean bond length averages each kind of bond's median. The formation energy is from the elements' crystals and molecules, whose runs had their own cutoff and k-meshes, with no correction. The electrons' responses are plain r²SCAN's. The spectrum is of independent electrons on a finer mesh, with the empty bands raised by HSE06's shift. Tauc's line is fitted where α is 100,000 to 400,000 per cm. The index is at 1550 nm, from that spectrum alone. The index leaves out the defects' absorption, below the Tauc gap or under 0.25 eV in r²SCAN. A nearly gapless cell's index can be a fifth from the others'.", "check_against_measurements": {"summary": "Against measurements on chalcogenide films and glasses, this method's mean error, and its root-mean-square error in a change, were: density 3% low and 4% (32 cases, and 1 with no value); Young's modulus 14% low and 20% (32 cases); index 7% high and 11% (18 cases); dielectric constant κ 4% high and 24% (8 cases, and 2 with no value); Tauc gap 22% low and 29% (27 cases). Over amorphous materials of all sorts, they were 1% high and 2% for 50 bond lengths, and 1% high and 13% for 53 coordination numbers. Between like materials the Tauc gap did no better than predicting no change. There were too few cases to judge dielectric constant κ. No formation energy or thermal conductivity was compared.", "properties": {"density": {"bar": "met", "least_change_taken_as_resolved": "10%"}, "Young's modulus": {"bar": "missed, with an error in a change of 20%, against a bar of 13% and 44% for predicting no change", "least_change_taken_as_resolved": "22%"}, "refractive index": {"bar": "missed, with an error in a change of 11%, against a bar of 3.5% and 22% for predicting no change", "least_change_taken_as_resolved": "13%"}, "mean bond length": {"bar": "missed, with an error in a change of 2.7% among films, against a bar of 2% and 22% for predicting no change", "least_change_taken_as_resolved": "4%"}, "mean coordination number": {"bar": "missed, with an error in a change of 13% (15% among films), against a bar of 10% and 69% for predicting no change", "least_change_taken_as_resolved": "17%"}}, "failed": {"Tauc gap, between like materials": "an error in a change of 29%, against a bar of 9% and 24% for predicting no change"}}, "atoms_in_the_cell": {"Ge": 8, "Sb": 28, "Te": 64}, "density_g_per_cm3": 5.721, "youngs_modulus_gpa": 24.225, "mean_coordination": 2.72, "mean_bond_length_angstrom": 2.848, "formation_energy_ev_per_atom": 0.001, "bulk_modulus_gpa": 18.35, "shear_modulus_gpa": 9.463, "failures": [], "structure_from_the_learned_potential": {"cubic_cell_side_angstrom": 14.983, "positions_angstrom": {"Ge": [[3.548, 6.843, 12.412], [6.025, 0.692, 2.157], [14.89, 7.411, 1.905], [13.429, 1.484, 1.893], [13.899, 9.618, 13.728], [3.01, 10.605, 6.402], [7.175, 9.043, 11.89], [13.395, 8.782, 5.535]], "Sb": [[11.507, 3.853, 9.946], [8.202, 6.927, 1.698], [10.408, 14.89, 7.295], [3.811, 9.597, 2.103], [2.492, 6.328, 4.857], [7.062, 6.137, 10.008], [8.675, 2.627, 12.628], [12.709, 9.561, 9.263], [12.29, 5.115, 1.207], [14.076, 1.793, 7.431], [12.401, 12.812, 11.744], [2.302, 5.072, 8.471], [2.213, 1.073, 1.808], [12.308, 1.212, 13.452], [2.628, 14.39, 6.314], [7.966, 12.031, 2.343], [10.042, 10.726, 6.176], [11.243, 9.42, 2.078], [3.645, 2.406, 12.935], [4.627, 13.003, 14.9], [4.13, 0.932, 9.32], [6.249, 8.561, 5.705], [13.924, 12.54, 6.698], [10.262, 3.441, 2.418], [3.379, 5.659, 0.817], [4.978, 12.367, 12.027], [6.684, 4.189, 3.687], [6.529, 12.701, 6.935]], "Te": [[9.071, 13.382, 5.18], [4.059, 14.182, 3.08], [13.915, 10.252, 1.239], [7.567, 10.173, 7.829], [9.202, 7.758, 10.9], [11.64, 10.22, 12.587], [5.16, 6.914, 3.105], [8.604, 9.48, 3.749], [3.8, 7.943, 7.193], [5.59, 0.124, 11.692], [9.794, 0.025, 12.235], [14.095, 6.952, 10.746], [4.7, 2.74, 1.267], [5.987, 4.607, 6.585], [7.94, 4.203, 0.778], [8.71, 3.367, 9.854], [0.005, 9.694, 7.548], [5.018, 11.011, 4.59], [1.248, 4.881, 2.496], [0.661, 14.49, 8.393], [9.511, 2.575, 6.466], [10.254, 11.82, 0.794], [6.487, 7.766, 14.139], [1.287, 1.657, 4.917], [11.782, 4.033, 6.964], [12.321, 1.132, 9.726], [3.202, 2.812, 6.636], [1.8, 7.588, 10.343], [7.699, 11.571, 12.204], [12.801, 6.84, 3.571], [6.405, 0.939, 7.531], [1.043, 10.874, 12.811], [3.905, 12.222, 8.408], [2.409, 14.825, 14.191], [9.206, 5.662, 4.147], [4.779, 3.517, 10.335], [1.964, 4.752, 13.332], [0.408, 3.5, 9.95], [6.201, 10.5, 0.624], [8.005, 6.391, 7.233], [2.17, 11.646, 0.837], [11.027, 0.842, 0.985], [10.57, 7.365, 0.103], [12.686, 0.062, 5.524], [11.306, 8.021, 7.156], [14.615, 2.632, 14.891], [13.127, 3.322, 3.676], [6.135, 5.298, 12.873], [1.488, 1.346, 11.355], [1.274, 12.375, 4.861], [12.578, 11.14, 4.448], [1.293, 8.717, 3.878], [13.678, 13.68, 14.011], [14.06, 7.009, 13.513], [5.253, 8.561, 10.195], [2.522, 8.181, 14.794], [7.334, 14.514, 0.257], [14.754, 11.646, 10.483], [0.185, 5.705, 6.694], [14.785, 14.383, 2.633], [7.809, 1.456, 3.873], [7.818, 14.094, 9.087], [11.35, 12.069, 8.542], [11.008, 4.109, 13.098]]}}, "structure_relaxed_by_dft": {"cubic_cell_side_angstrom": 15.224, "positions_angstrom": {"Ge": [[3.204, 6.652, 12.914], [6.27, 0.764, 2.184], [15.051, 7.433, 1.945], [13.649, 1.445, 2.167], [13.963, 9.776, 13.835], [3.423, 11.083, 6.462], [7.26, 9.264, 12.111], [13.128, 8.96, 5.65]], "Sb": [[11.952, 3.843, 10.01], [8.404, 7.052, 1.64], [10.642, 15.117, 7.493], [3.873, 9.741, 2.099], [2.569, 6.447, 4.871], [7.15, 6.302, 10.075], [8.931, 2.791, 12.907], [12.863, 9.591, 9.409], [12.543, 4.813, 0.633], [14.433, 1.643, 7.553], [12.587, 13.038, 11.691], [2.591, 4.729, 8.323], [2.481, 1.212, 1.75], [12.384, 1.08, 13.81], [2.625, 14.577, 6.402], [8.183, 12.481, 2.307], [10.069, 10.949, 6.14], [11.411, 9.629, 2.165], [3.441, 2.301, 13.111], [4.631, 13.241, 15.181], [4.285, 0.982, 9.581], [6.394, 8.85, 5.687], [14.052, 12.608, 6.905], [10.582, 3.454, 2.395], [3.473, 5.612, 1.021], [4.995, 12.616, 12.304], [6.849, 4.326, 3.729], [6.718, 13.075, 7.062]], "Te": [[9.152, 13.661, 5.321], [4.209, 14.616, 3.13], [14.079, 10.227, 1.172], [7.675, 10.434, 7.817], [9.257, 7.897, 11.111], [11.71, 10.523, 12.688], [5.238, 7.013, 3.019], [8.691, 9.715, 3.788], [3.679, 8.573, 7.084], [5.599, 0.137, 12.019], [9.918, 0.165, 12.543], [14.764, 7.177, 10.753], [4.981, 2.677, 0.935], [5.918, 4.76, 6.58], [8.079, 4.383, 0.713], [9.106, 3.577, 10.153], [14.983, 9.508, 7.442], [5.226, 11.326, 4.544], [1.344, 4.878, 2.733], [0.741, 14.633, 8.535], [9.753, 2.54, 6.629], [10.514, 12.04, 0.85], [6.453, 8.206, 14.436], [1.231, 1.412, 4.969], [11.946, 4.115, 7.197], [12.575, 1.054, 9.823], [3.459, 2.607, 6.596], [2.436, 7.807, 10.678], [7.739, 11.813, 12.375], [13.121, 7.048, 3.892], [6.654, 1.103, 7.988], [0.867, 11.109, 13.0], [4.018, 12.384, 8.604], [2.206, 15.015, 14.519], [9.33, 5.764, 4.142], [4.783, 3.542, 10.714], [1.712, 4.688, 13.715], [0.549, 3.458, 9.907], [6.355, 10.87, 0.713], [7.964, 6.552, 7.313], [2.278, 11.803, 0.803], [11.278, 0.696, 1.235], [10.826, 7.596, 0.196], [12.909, 15.061, 5.702], [11.188, 8.224, 7.237], [14.633, 2.681, 0.111], [13.255, 3.269, 3.922], [5.691, 5.756, 13.24], [1.195, 1.357, 11.659], [1.403, 12.248, 5.147], [12.748, 11.356, 4.54], [1.362, 8.811, 3.77], [13.937, 13.941, 13.979], [14.079, 7.189, 13.407], [5.446, 8.732, 10.287], [2.515, 8.13, 15.085], [7.651, 14.723, 0.358], [14.903, 11.682, 10.546], [0.407, 5.606, 6.73], [15.223, 14.704, 2.825], [7.906, 1.594, 4.02], [7.929, 14.253, 9.341], [11.557, 12.147, 8.629], [11.259, 4.43, 13.325]]}}, "run_times": ["melt and quench on a learned NEP in LAMMPS, and an anneal on PET-MAD-S 1.6, 6 runs (100 atoms): 879 to 1,218 s each on 4 vCPUs (AMD EPYC).", "r²SCAN+rVV10 relaxation in VASP, 5 runs (100 atoms): 760 to 1,559 s each on 16 vCPUs (AMD EPYC, Intel Xeon).", "r²SCAN response to a field in VASP, 2 runs (100 atoms): 2,102 to 16,503 s each on 16 vCPUs (AMD EPYC, Intel Xeon).", "r²SCAN+rVV10 elastic constants in VASP, 5 runs (100 atoms): 943 to 1,471 s each on 16 vCPUs (AMD EPYC, Intel Xeon).", "HSE06 levels in VASP, 3 runs (100 atoms): 163 to 197 s each on 16 vCPUs (AMD EPYC).", "r²SCAN optical spectrum in VASP, 3 runs (100 atoms): 568 to 689 s each on 16 vCPUs (AMD EPYC, Intel Xeon).", "r²SCAN response to a field in VASP, with no result: 85 s on 16 vCPUs (AMD EPYC).", "r²SCAN+rVV10 force constants in VASP (100 atoms): 980 s on 16 vCPUs (AMD EPYC)."]}